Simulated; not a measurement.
{"formula": "Ta3Nb4Pd", "space_group": "Pmmm", "property": "Bader charges", "method": {"name": "r²SCAN, with Bader's analysis of the density", "program": "our DFT code", "known_error": "In our tests on over 100 crystals, our DFT code's and VASP's mean charges of an element differed by 0.01 e in the median, and by about 0.3 e at most, in perchlorates, where our DFT code's match a calculation with all the electrons."}, "notes": ["Sites are numbered by element in the order of the structure's list, and are given only where an element's atoms differ by 0.05 e or more.", "A Bader charge is not an oxidation state: in a salt it's usually smaller, and in an alloy it also counts how the atoms share the space.", "Our own script averages the atoms' charges, and gives any maximum of the density on a bond between two like atoms of a non-metal or metalloid to those atoms.", "Electrons between the atoms, as in an electride, count as an atom's unless the density has a maximum there.", "The values leave out spin–orbit coupling."], "values": {"mean_charges_e": {"Ta": -0.04, "Nb": 0.34, "Pd": -1.24}, "charges_of_unlike_sites_e": {"Ta1": -0.08, "Ta2": -0.03, "Nb1": 0.18, "Nb2": 0.49, "Nb3": 0.35}, "mean_basin_volumes_Å3": {"Ta": 18.3, "Nb": 16.5, "Pd": 19.8}}, "structure": {"cell": {"a": 3.316, "b": 4.693, "c": 9.048}, "sites": [["Ta", "1a", 0, 0, 0], ["Ta", "2r", 0, 0.5, 0.2528], ["Nb", "1f", 0.5, 0.5, 0], ["Nb", "1h", 0.5, 0.5, 0.5], ["Nb", "2s", 0.5, 0, 0.2531], ["Pd", "1c", 0, 0, 0.5]], "relaxed_in": "r²SCAN", "starting_structure": "a calculated one from the Alexandria database"}, "ground_state": {"method": "r²SCAN", "program": "our DFT code", "energy_above_hull_meV_per_atom": 58, "magnetic_order": "none"}, "run_times": {"this_property": ["Our DFT code, r²SCAN single point with Bader charges (8 atoms, 616 k-points): 37 s on 4 vCPUs (AMD EPYC)."]}}